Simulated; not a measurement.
{"formula": "Ni3S8", "space_group": "R-3", "property": "magnetic ground state among collinear orders", "method": {"name": "r²SCAN", "program": "dft", "known_error": "On metals of V to Ni other than oxides and halides in our tests, it told rightly whether a magnet has a net moment or is an antiferromagnet in 82 of 96, made strong magnets' net moments 14% too large on average, and gave moments to 13 of 22 that have no magnetic order. Its competing phases and elements may have used any of our builds. Put on one zero, their energies agreed within 0.13 meV per atom in nine of ten, but about one magnetic run in fifty ended in another state."}, "notes": ["The moments are spins alone, and a site's is that within a sphere whose radius is about 0.4 of its atom's shortest bond.", "A label such as S2 counts that element's sites, in the structure's order.", "The polarisation is averaged over about 0.1 eV.", "Moments that are too large can reverse the polarisation's sign, as they do in iron.", "In our tests r²SCAN made most magnetic metals' net moments too large, a few by over half. A weak moment can be several times too large, and even a large one may not be real.", "Without a U, r²SCAN can turn an insulating sulfide or selenide with moments into a metal, as r²SCAN did GaV₄S₈ in our tests, though most such metals had no gap in HSE06 either."], "caution": "Some of these results are doubtful; see the notes after them.", "values": {"magnetic_order": "ferrimagnetic", "kind_of_order_is_decided_in_this_method": false, "net_moment_μB_per_formula_unit": 1.07, "magnetisation_T": 0.07, "site_moments_μB": {"Ni": [1.03, -1.1], "S2": [0.04, -0.04]}, "spin_polarisation_at_fermi_level_percent": 27, "list_of_orders": [{"order": "the ground state's order (spins opposed in 2/3 of the Ni–Ni pairs at 3.96 Å and none at 5.63 Å)", "energy_meV_per_magnetic_atom": -24}, {"order": "parallel spins", "energy_meV_per_magnetic_atom": 0}, {"order": "spins opposed in 1/3 of the Ni–Ni pairs at 3.96 Å and 2/3 at 5.63 Å", "energy_meV_per_magnetic_atom": 39}, {"order": "spins opposed in 1/3 of the Ni–Ni pairs at 3.96 Å and all at 5.63 Å", "energy_meV_per_magnetic_atom": 70}, {"order": "spins opposed in all of the Ni–Ni pairs at 3.96 Å and all at 5.63 Å", "energy_meV_per_magnetic_atom": 87}]}, "structure": {"cell": {"a": 8.011, "c": 9.628}, "sites": [["Ni", "9d", 0.5, 0, 0.5], ["S", "6c", 0, 0, 0.1074], ["S", "18f", 0.0283, 0.267, 0.3678]], "relaxed_in": "r²SCAN", "starting_structure": "a calculated one from the Alexandria database"}, "ground_state": {"method": "r²SCAN", "program": "dft", "energy_above_hull_meV_per_atom": 55}, "notes_on_the_results": {"notes": ["By their coarse meshes of k-points, the list's energies can be several meV off.", "The magnetic order is undecided, since most of the net moment is that of Ni spins, alone or in chains or layers, on which the other spins' couplings largely cancel, and no order was obtained that differs only in that these alternate. The values are for the one that ends lowest. Spins are opposed in 2/3 of the Ni–Ni pairs at 3.96 Å and in 2/3 at 4.01 Å.", "This is the lowest state found from six collinear starts. The list's distances and energies, per Ni, are from rougher runs with fewer k-points, on the structure relaxed from parallel spins. With the two compared states relaxed and with the full k-points, this state lies 25 meV per Ni below parallel spins. The list leaves out the state without moments, which lies at +177.", "In its magnetic order, a distortion strains the crystal by up to 0.3% and shifts atoms by up to 0.01 Å, which is averaged out in the structure that is given. Before that averaging, 2/3 of Ni has 6 S (2 at 2.36 and 4 at 2.37 Å) and 1/3 has 6 S (4 at 2.36 and 2 at 2.40 Å)."]}}